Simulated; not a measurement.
{"formula": "Y2Pd9Pt", "space_group": "P4/mmm", "property": "electric field gradients and quadrupole couplings", "method": {"name": "r²SCAN", "program": "our DFT code", "known_error": "These runs use's own PAW data, which differ from the ground state's."}, "notes": ["The gradients are for atoms at rest. Vzz is the tensor's principal value of largest size. A coupling is the size of eQVzz/h, for the isotope's tabulated quadrupole moment Q (Stone, IAEA, INDC(NDS)-0833, 2021). A site's number counts its element's sites in the structure's order.", "Spin–orbit coupling is left out, which can move the gradients at and beside Pt. In our tests it moved some heavy elements' by next to nothing, and Bi's in Bi₂Se₃ by over half.", "At Pd1, Pd2, Pd3 and Pd4, a coarser mesh of k-points may change the gradient by up to a quarter, or by 0.04 × 10²¹ V/m² where it is small.", "We haven't compared a gradient at Pt with measurement, so the known error doesn't cover it."], "caution": "Some of these results are doubtful; see the notes after them.", "structure": {"cell": {"a": 4.031, "c": 12.137}, "sites": [["Y", "2g", 0, 0, 0.3283], ["Pd", "1c", 0.5, 0.5, 0], ["Pd", "2e", 0, 0.5, 0.5], ["Pd", "2h", 0.5, 0.5, 0.329], ["Pd", "4i", 0, 0.5, 0.1583], ["Pt", "1a", 0, 0, 0]], "relaxed_in": "r²SCAN", "starting_structure": "a calculated one from the Alexandria database"}, "values": {"sites": {"Y": {"Vzz_1e21_V_per_m2": 0.0}, "Pd1": {"Vzz_1e21_V_per_m2": -1.8, "asymmetry": 0.0, "isotope": "105Pd", "quadrupole_coupling_size_MHz": 28.7, "highest_NQR_line_MHz": 8.62}, "Pd2": {"Vzz_1e21_V_per_m2": -11.1, "asymmetry": 0.08, "isotope": "105Pd", "quadrupole_coupling_size_MHz": 177, "highest_NQR_line_MHz": 53.1}, "Pd3": {"Vzz_1e21_V_per_m2": -11.3, "asymmetry": 0.0, "isotope": "105Pd", "quadrupole_coupling_size_MHz": 180, "highest_NQR_line_MHz": 54.1}, "Pd4": {"Vzz_1e21_V_per_m2": -4.0, "asymmetry": 0.81, "isotope": "105Pd", "quadrupole_coupling_size_MHz": 63.9, "highest_NQR_line_MHz": 17.4}, "Pt": {"Vzz_1e21_V_per_m2": -8.16, "asymmetry": 0.0, "Vzz_axis": "along c"}}}, "ground_state": {"method": "r²SCAN", "program": "our DFT code", "energy_above_hull_meV_per_atom": 38, "magnetic_order": "none"}, "notes_on_the_results": {"notes": ["At Pt, a coarser mesh of k-points changes the gradient by 12%.", "By Löwdin's projections in our DFT code, Pt's d orbitals hold 9.05 electrons, and dxy + dx²−y² − (dxz + dyz)/2 − dz² is −0.09, with z along the axis of Vzz. These counts move charge from anions to cations, so they compare only between sites with like neighbours, and to about 0.03 electron. A positive imbalance makes Vzz more positive, but uneven p orbitals, which aren't counted, often outweigh it.", "At Y, Vzz is under 0.005 in size, and is counted as zero.", "The gradient at Pd1, Pd2, Pd3, Pd4 and Pt is what is left of large parts that cancel. In our repeats of gradients over 0.3 × 10²¹ V/m² that passed our other checks, our DFT code's and VASP's sizes differed by over a quarter at 3 of 36 sites of Pd.", "Where the asymmetry is near 1, Vzz's sign and axis say little."]}, "run_times": {"this_property": ["Our DFT code, r²SCAN single point with electric field gradients (12 atoms, 968 k-points): 1.8 min on 4 vCPUs (Intel Xeon).", "Our DFT code, r²SCAN single point with electric field gradients on a coarser k-mesh as a check (12 atoms, 432 k-points): 74 s on 4 vCPUs (Intel Xeon).", "Our DFT code, r²SCAN single point (12 atoms, 432 k-points): 20 s on 4 vCPUs (AMD EPYC).", "Together these used 13 vCPU-minutes."]}}